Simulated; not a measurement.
{"formula": "Sn5O6", "space_group": "P2_1/c", "property": "refractive index and optical absorption", "method": {"name": "r²SCAN+rVV10 by independent particles, moved to HSE06's gap, without excitons, local fields, phonons or spin–orbit coupling", "program": "dft", "known_error": "In our tests on 54 crystals with direct gaps over 1.2 eV, it missed the refractive index measured below the gap by 3% on average, while Abbe numbers were about a quarter too high, and absorption near the edge was often only half the measured."}, "notes": ["Local fields would lower the index and the absorption most for light polarised perpendicular to its layers. In our tests on four layered semiconductors, that index less the one within the layers was 0.2 to 0.6 too high, so a large birefringence may be half the real one, and a small one many times too small or of the wrong sign.", "The onsets share the error of HSE06's gap. In our tests on 31 oxides and halides of Zn, Cd, Ga, In, Ge, Sn or Sb, HSE06's gap was nearly always narrower than the measured one, by 0.55 eV on average.", "Coordinates of k are in the reciprocal axes of the conventional cell.", "The remaining notes are on the crystal's structure and ground state.", "The gap in r²SCAN+rVV10 is typically 20 to 30% too narrow, by our tests."], "values": {"refractive_index_at_long_wavelengths": 2.42, "electronic_permittivity": 5.84, "refractive_index_at_589_nm": 2.66, "refractive_index_at_589_nm_by_polarisation": {"at 12° from a": 2.51, "at 14° from c": 2.7, "along b": 2.78}, "birefringence_at_long_wavelengths": 0.136, "birefringence_at_589_nm": 0.269, "abbe_number": null, "onset_of_direct_absorption_at_1_per_μm_eV": 2.37, "onset_above_band_gap_eV": 0.25, "onset_of_direct_absorption_at_10_per_μm_eV": 3.07, "direct_absorption_at_589_nm_per_μm": 0, "efficiency_of_an_ideal_solar_cell_0.5_μm_thick_by_direct_absorption_percent": 13.0}, "structure": {"cell": {"a": 13.536, "b": 4.845, "c": 5.771, "beta": 91.93}, "sites": [["Sn", "2a", 0, 0, 0], ["Sn", "4e", 0.1954, 0.0015, 0.345], ["Sn", "4e", 0.4009, -0.0014, 0.8217], ["O", "4e", 0.0578, 0.1981, 0.2908], ["O", "4e", 0.1386, 0.6808, 0.5363], ["O", "4e", 0.4573, 0.1853, 0.1266]], "relaxed_in": "r²SCAN+rVV10", "starting_structure": "a calculated one from the Materials Project"}, "ground_state": {"method": "r²SCAN+rVV10", "program": "dft", "energy_above_hull_meV_per_atom": 38, "magnetic_order": "none"}, "notes_on_the_results": {"notes": ["Every transition is moved up by 0.40 eV, which makes the least direct gap 2.25 eV, as in HSE06. The band gap in HSE06 is 2.13 eV, and without phonons nothing is absorbed between the two.", "The transition across r²SCAN+rVV10's least direct gap, at a point near k = (0, 0.17, 0), is weak: its Kane energy 2|p|²/m is 0.05 eV, as a mean over polarisations. The first transition at that point whose mean Kane energy is 1 eV or more lies 1.00 eV higher.", "Some polarisation reaches 1 per μm at 2.30 eV, and at 2.71 eV all of them do, a spread of 0.41 eV. The first polarisation lies along b and the last at 10° from a, 90° apart.", "Up to 9 eV, the mean ε₂, smoothed, has peaks of 10 at 3.8 eV and 6.6 at 4.8 eV.", "The mean index rises by 0.2505 from 656 to 486 nm, for an Abbe number of 6.6, which doesn't count, since the crystal absorbs at or near those wavelengths.", "Sunlight (AM1.5G) offers 11.9 mA/cm² above the band gap of 2.13 eV, of which a film 500 nm thick on a mirror, with no reflection at its front, absorbs 7.8 by direct transitions. With only the radiative loss of a perfect absorber with that gap, a film's efficiency would be 13.0%."]}, "run_times": {"this_property": ["HSE06 single point with band energies (22 atoms, 24 k-points, bands at 4 k-points): 39 s on 16 vCPUs (AMD EPYC).", "r²SCAN+rVV10 single point with independent-particle optics, 2 runs (22 atoms, 50 k-points): 16 s (1 k-point for the optics, 34 empty bands) and 8.9 min (76 empty bands) on 16 vCPUs (AMD EPYC).", "Together these used 2.6 vCPU-hours."]}}